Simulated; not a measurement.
{"formula": "Ta3B4", "space_group": "Immm", "property": "surface energy and work function", "of": {"face": "(1 1 2)", "termination": "B, with TaB at 0.22 Å beneath it as cut"}, "method": {"name": "r²SCAN on a slab", "program": "dft", "known_error": "In our r²SCAN tests, work functions were 0.2 eV too low on average and up to 0.7 (37 faces of 16 crystals), and five elements' mean surface energies within 21% of measurement; compounds' are untested."}, "notes": ["The surface stress is rough: in our test on one face of a metal, it went from 0.8 to 1.9 N/m with the mesh and the thickness.", "The cut breaks 35.9 Ta–B (2.36 to 2.49 Å), 29.9 Ta–Ta (2.91 to 3.29 Å) and 6.0 B–B (1.85 Å) bonds per nm², for the two new faces together.", "The slab is bare and stoichiometric. A learned potential (PET-OMat) chose its cut and starting positions, from which r²SCAN relaxed it. A reconstruction may have been missed, and no other thickness was tried.", "The values leave out spin–orbit coupling."], "values": {"surface_energy_J_per_m2": 2.74, "work_function_eV": 4.4, "tensile_surface_stress_averaged_over_directions_N_per_m": 4.5, "outer_atoms_move_out_from_slab_middle_A": {"B": -0.05}}, "structure": {"cell": {"a": 3.134, "b": 3.288, "c": 13.997}, "sites": [["Ta", "2a", 0, 0, 0], ["Ta", "4j", 0.5, 0, 0.1851], ["B", "4i", 0, 0, 0.4359], ["B", "4j", 0.5, 0, 0.3663]], "relaxed_in": "r²SCAN", "starting_structure": "a measured one from the Crystallography Open Database", "slab": {"atoms": 35, "thickness_A": 10.8, "surface_cell": {"a": 4.54, "b": 7.36, "gamma": 90.8}}}, "ground_state": {"method": "r²SCAN", "program": "dft", "energy_above_hull_meV_per_atom": 0, "magnetic_order": "none"}, "run_times": {"this_property": ["The learned potential PET-OMat, first guess at the structure, which DFT may not use (7 atoms): 16 s on 4 vCPUs (Intel Xeon).", "The learned potential PET-OMat, screening and relaxations of candidate slabs, 3 runs (at most 112 atoms): from 20 s (1 face) to 2.7 min (14 faces) on 16 vCPUs (AMD EPYC), summing to 3.5 min.", "r²SCAN relaxation in a fixed cell, 4 runs (cell with vacuum): from 25 s (14 atoms, 132 k-points, 4 steps) to 13 min (56 atoms, 36 k-points, 7 steps) on 16 vCPUs, summing to 19 min.", "r²SCAN single point, 8 runs: from 10 s (14 atoms, 306 k-points, cell with vacuum) to 2.6 min (56 atoms, 72 k-points, cell with vacuum) on 16 vCPUs, summing to 6.1 min.", "Together these used 7.7 vCPU-hours.", "These runs were for 4 cuts of its faces together."]}}